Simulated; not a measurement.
{"formula": "Ti6RuAs2", "space_group": "P-62m", "property": "relaxed structure and formation energy", "method": {"name": "r²SCAN", "program": "dft", "known_error": "On compounds other than oxides and halides in our tests, it missed measured formation enthalpies by 0.06 eV per atom and volumes by 1.6% on average. Its competing phases and elements may have used any of our builds. Put on one zero, their energies agreed within 0.13 meV per atom in nine of ten, but about one magnetic run in fifty ended in another state."}, "notes": ["A learned potential took the relaxation's first steps, and DFT finished it. No distortion of lower symmetry was looked for, except any that an order of spins or orbitals brings, so the crystal may be unstable against one.", "The hull is built from a list of measured and predicted phases of these elements, in the same method. Most of those were relaxed by a learned potential and then loosely by DFT, which in a few left the potential's cell as it was.", "In our tests the cohesive energies of 22 transition metals missed by 0.4 eV per atom on average, and a compound carries its elements' errors in proportion.", "The states at the Fermi level are averaged over about 0.1 eV.", "A label such as Ti1 counts that element's sites, in the structure's order.", "Our list of phases has no other structure of this formula, so none was compared."], "caution": "Some of these results are doubtful; see the notes after them.", "structure": {"cell": {"a": 7.044, "c": 3.359}, "sites": [["Ti", "3f", 0.4135, 0, 0], ["Ti", "3g", 0.7409, 0, 0.5], ["Ru", "1a", 0, 0, 0], ["As", "2d", "1/3", "2/3", 0.5]], "relaxed_in": "r²SCAN", "before_relaxation": {"source": "a calculated one from the Alexandria database", "space_group": "P-62m", "cell": {"a": 7.106, "c": 3.332}, "sites": [["Ti", "3f", 0.4123, 0, 0], ["Ti", "3g", 0.7386, 0, 0.5], ["Ru", "1a", 0, 0, 0], ["As", "2d", "1/3", "2/3", 0.5]]}}, "values": {"formation_energy_eV_per_atom": -0.722, "energy_above_hull_meV_per_atom": 105, "cohesive_energy_eV_per_atom": 5.18, "band_gap_eV": 0.0, "states_at_fermi_level_per_eV_per_atom": 0.88, "unenhanced_sommerfeld_coefficient_mJ_per_K2_per_mol_of_atoms": 2.08, "density_g_per_cm3": 6.19, "volume_Å3_per_atom": 16.04, "magnetic_order": "ferromagnetic", "kind_of_order_is_decided_in_this_method": false, "net_moment_μB_per_formula_unit": 1.3, "dimensions_of_bonding": 3, "is_polar": false, "nearest_neighbours_Å": {"Ti–Ru": 2.48, "Ti–As": 2.65}, "neighbours": {"Ti1": "4 As at 2.71 Å, 8 Ti (2 at 2.85, 4 at 3.05 and 2 at 3.36 Å) and 1 Ru at 2.91 Å", "Ti2": "2 Ru at 2.48 Å, 2 As at 2.65 Å and 10 Ti at 2.85 to 3.36 Å", "Ru": "9 Ti (6 at 2.48 and 3 at 2.91 Å)", "As": "9 Ti (3 at 2.65 and 6 at 2.71 Å)"}, "shortest_distances_of_other_pairs_Å": {"Ru–Ru": 3.36}, "lowest_mixture_of_other_formulas": [{"formula": "Ti3As", "space_group": "P4_2/n", "share_of_atoms": 0.444, "formation_energy_eV_per_atom": -0.739, "structure_is_from": "the Materials Project"}, {"formula": "Ti2As", "space_group": "Pnma", "share_of_atoms": 0.333, "formation_energy_eV_per_atom": -0.938, "structure_is_from": "OQMD"}, {"formula": "TiRu", "space_group": "Pm-3m", "share_of_atoms": 0.222, "formation_energy_eV_per_atom": -0.839, "structure_is_from": "the Materials Project"}], "energy_above_that_mixture_meV_per_atom": 105}, "notes_on_the_results": {"notes": ["Through its 4 As, Ti1 shares edges with 8 Ti, and corners with 16 Ti (Ti–As–Ti 69 to 142°). Through its 2 As, Ti2 shares edges with 2 Ti, and corners with 12 Ti (Ti–As–Ti 69 to 142°). That count leaves out Ru.", "The formation energy is relative to ω-Ti (lower in r²SCAN than its usual form), hcp Ru and black As (not its usual form).", "The magnetic order is undecided, since the lowest states are too close to rank with confidence. DFT often gives a metal weak moments that the real one lacks, so this one's may not be real."]}, "run_times": {"relaxation_and_ground_state": ["The learned potential PET-MAD, first guess at the structure, which DFT may not use (9 atoms): 11 s on 4 vCPUs (AMD EPYC).", "r²SCAN single point, 10 runs: from 13 s (9 atoms, 275 k-points, light settings) to 2.8 min (18 atoms, 150 k-points, spin-polarised, light settings) on 4 vCPUs (Intel Xeon), summing to 7.8 min.", "r²SCAN single point, 3 runs (18 atoms, spin-polarised, light settings): from 1.9 min (216 k-points) to 2.2 min (198 k-points) on 16 vCPUs (Intel Xeon), summing to 6.2 min.", "r²SCAN relaxation (9 atoms, 297 k-points, spin-polarised, 6 steps): 37 s on 16 vCPUs (Intel Xeon).", "r²SCAN relaxation (9 atoms, 297 k-points, 6 steps): 44 s on 4 vCPUs (Intel Xeon).", "r²SCAN single point with band energies (9 atoms, 735 k-points, bands at 162 k-points, spin-polarised): 54 s on 16 vCPUs (Intel Xeon).", "Together these used 2.6 vCPU-hours."]}}